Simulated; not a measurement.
{"formula": "Na2TiSb2Se6", "space_group": "C2/m", "property": "band gap", "method": {"name": "HSE06, without phonons or spin–orbit coupling, but for the values that name the coupling", "program": "dft", "known_error": "In our tests on 27 semiconductors to which it gave under 1 eV, HSE06 missed the measured gap by 0.2 eV on average."}, "notes": ["The change that spin–orbit coupling makes to the gap is from HSE06 made self-consistent with it.", "Coordinates of k are in the reciprocal axes of the conventional cell."], "structure": {"cell": {"a": 6.937, "b": 11.819, "c": 7.257, "beta": 109.69}, "sites": [["Na", "4g", 0, 0.1758, 0], ["Ti", "2c", 0, 0, 0.5], ["Sb", "4h", 0, 0.3308, 0.5], ["Se", "4i", 0.2239, 0, 0.2801], ["Se", "8j", 0.2338, 0.1538, 0.7231]], "relaxed_in": "r²SCAN+rVV10", "starting_structure": "a calculated one from the Alexandria database"}, "values": {"band_gap_eV": 0.87, "gap_type": "indirect", "valence_top_at": "zone-boundary point k = (0.5, 0.5, 0)", "conduction_bottom_at": "zone-boundary point k = (0, 1, 0.5)", "least_direct_gap_eV": 0.93, "least_direct_gap_at": "zone-boundary point k = (0.5, 0.5, 0)", "band_gap_with_spin_orbit_eV": 0.84, "least_direct_gap_with_spin_orbit_eV": 0.9}, "ground_state": {"method": "r²SCAN+rVV10", "program": "dft", "energy_above_hull_meV_per_atom": 25, "band_gap_eV": 0.47, "band_gap_with_spin_orbit_eV": 0.46, "magnetic_order": "none"}, "run_times": {"this_property": ["HSE06 single point with band energies, 2 runs (11 atoms): 8 s (18 k-points, bands at 2 k-points) and 53 s (63 k-points, bands at 8 k-points) on 16 vCPUs.", "HSE06 single point (11 atoms, 63 k-points): 23 s on 16 vCPUs (Intel Xeon).", "HSE06+SOC single point with band energies (11 atoms, 18 k-points, bands at 2 k-points): 46 s on 32 vCPUs (AMD EPYC).", "Together these used 47 vCPU-minutes."]}}